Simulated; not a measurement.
{"formula": "AgTe2", "space_group": "Pa-3", "property": "electric field gradients and quadrupole couplings", "method": {"name": "r²SCAN+rVV10", "program": "dft", "known_error": "In our tests on 74 crystals, 83 quadrupole couplings of various elements lay typically 10% from the measured ones, and within 25% four times in five, though small ones can be far off."}, "notes": ["The gradients are for atoms at rest. Vzz is the tensor's principal value of largest size.", "Spin–orbit coupling is left out, which can move the gradients at and beside Te. In our tests it moved some heavy elements' by next to nothing, and Bi's in Bi₂Se₃ by over half."], "caution": "Some of these results are doubtful; see the notes after them.", "values": {"sites": {"Ag": {"Vzz_1e21_V_per_m2": 1.11, "asymmetry": 0.0, "Vzz_axis": "along ⟨111⟩"}, "Te": {"Vzz_1e21_V_per_m2": 47.2, "asymmetry": 0.0}}}, "structure": {"cell": {"a": 6.96}, "sites": [["Ag", "4a", 0, 0, 0], ["Te", "8c", 0.3872, 0.3872, 0.3872]], "relaxed_in": "r²SCAN+rVV10", "starting_structure": "a calculated one, made by putting other elements into a structure from the Materials Project or the Crystallography Open Database and relaxing it with the learned potential PET-OMat"}, "ground_state": {"method": "r²SCAN+rVV10", "program": "dft", "energy_above_hull_meV_per_atom": 10, "magnetic_order": "none"}, "notes_on_the_results": {"notes": ["At Ag, a coarser mesh of k-points changes the gradient by 5%.", "Among the atoms of Ag, Vzz lies along 4 different directions.", "By Löwdin's projections, Ag's d orbitals hold 9.80 electrons, and dxy + dx²−y² − (dxz + dyz)/2 − dz² is 0.00, with z along the axis of Vzz. These counts move charge from anions to cations, so they compare only between sites with like neighbours, and to about 0.03 electron. A positive imbalance makes Vzz more positive, but uneven p orbitals, which aren't counted, often outweigh it.", "At Te, a coarser mesh of k-points may change the gradient by up to a quarter, or by 0.04 × 10²¹ V/m² where it is small.", "The remaining notes are on the crystal's structure and ground state.", "Only estimates put some other structures of this formula higher, so one may still be lower. They rest partly on a stored DFT result in the DFT code's r²SCAN, shifted by a fit to the scale of the DFT code's r²SCAN+rVV10, and partly on a structure that a learned potential relaxed, and DFT didn't."]}, "run_times": {"this_property": ["r²SCAN+rVV10 single point with electric field gradients (12 atoms, 9×9×9 k-mesh): 11 s on 16 vCPUs (Intel Xeon).", "r²SCAN+rVV10 single point with electric field gradients (12 atoms, 250 k-points): 24 s on 4 vCPUs (Intel Xeon).", "r²SCAN+rVV10 single point (12 atoms, 250 k-points): 40 s on 4 vCPUs (Intel Xeon).", "Together these used 7.2 vCPU-minutes."]}}